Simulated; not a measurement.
{"formula": "TiVP2", "space_group": "P-3m1", "property": "plasma frequency and Fermi velocity", "method": {"name": "r²SCAN", "program": "The DFT code and BoltzTraP2 26.3.1", "known_error": "In our tests on 28 metals, its plasma frequencies missed the measured ones by 13% in the median and were mostly too high, most of all in the magnets Fe and FeSn, at 1.7 and 2.6 times the measured."}, "notes": ["BoltzTraP2 interpolated the bands from 3958 irreducible k-points. The sums over the Fermi surface are at 300 K, without spin–orbit coupling, averaged over magnetic domains. The plasma frequency is Drude's, unscreened. All electrons are taken to have one mean free path λ, which isn't calculated. Correlations that make electrons heavier are left out.", "These are the figures of the magnetic order that is given, and can change much with that order.", "The remaining notes are on the crystal's structure and ground state.", "r²SCAN can give a metal moments that are too large, or that the real one lacks, and can choose the wrong order."], "caution": "The crystal's structure or ground state is in some doubt; see the notes after the results.", "structure": {"cell": {"a": 3.41, "c": 6.005}, "sites": [["Ti", "1a", 0, 0, 0], ["V", "1b", 0, 0, 0.5], ["P", "2d", "1/3", "2/3", 0.2548]], "relaxed_in": "r²SCAN", "starting_structure": "a calculated one from the Alexandria database"}, "values": {"plasma_frequency_eV": 2.62, "rms_fermi_velocity_1e5_m_per_s": 2.64, "resistivity_times_mean_free_path_1e-16_ohm_m2": 20.4, "lowest_plasma_frequency_eV": 2.14, "highest_plasma_frequency_eV": 2.83, "resistivity_times_mean_free_path_along_best_axis_1e-16_ohm_m2": 17.3, "resistivity_times_mean_free_path_along_worst_axis_1e-16_ohm_m2": 31.8}, "ground_state": {"method": "r²SCAN", "program": "dft", "energy_above_hull_meV_per_atom": 46, "magnetic_order": "antiferromagnetic"}, "notes_on_the_results": {"notes": ["The plasma frequency is 2.83 eV in the ab plane and 2.14 along c, with a root mean square of 2.62. On their own k-mesh, these sums have 0.57 states per eV and atom at the Fermi level.", "The resistivity times λ is 17.3 × 10⁻¹⁶ Ω m² in the ab plane and 31.8 along c, with a harmonic mean of 20.4.", "The remaining notes are on the crystal's structure and ground state.", "In its magnetic order, a distortion strains the crystal by up to 0.2%, which is averaged out in the structure that is given."]}, "run_times": {"this_property": ["r²SCAN single point with band energies, 11 runs (8 atoms, 800 k-points, spin-polarised): from 24 s (bands at 667 k-points) to 68 s (bands at 320 k-points) on 16 vCPUs, summing to 6.2 min.", "BoltzTraP2, band interpolation and Boltzmann transport, 3 runs (8 atoms, 12 bands): from 5 s (176 irreducible k-points) to 13 s (1,334 irreducible k-points) on 4 vCPUs (AMD EPYC), summing to 24 s.", "BoltzTraP2, band interpolation and Boltzmann transport (8 atoms, 12 bands, 3,958 irreducible k-points): 48 s on 32 vCPUs (AMD EPYC).", "Together these used 2.1 vCPU-hours."]}}